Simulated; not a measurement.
{"formula": "Zr6Pt2P", "space_group": "P-62m", "property": "Bader charges", "method": {"name": "r²SCAN, with Bader's analysis of the density", "program": "our DFT code", "known_error": "In our tests on over 100 crystals, our DFT code's and VASP's mean charges of an element differed by 0.01 e in the median, and by about 0.3 e at most, in perchlorates, where our DFT code's match a calculation with all the electrons."}, "notes": ["Sites are numbered by element in the order of the structure's list, and are given only where an element's atoms differ by 0.05 e or more.", "A Bader charge is not an oxidation state: in a salt it's usually smaller, and in an alloy it also counts how the atoms share the space.", "Our own script averages the atoms' charges, and gives any maximum of the density on a bond between two like atoms of a non-metal or metalloid to those atoms.", "Electrons between the atoms, as in an electride, count as an atom's unless the density has a maximum there.", "The values leave out spin–orbit coupling."], "structure": {"cell": {"a": 7.36, "c": 3.805}, "sites": [["Zr", "3f", 0.2581, 0, 0], ["Zr", "3g", 0.6023, 0, 0.5], ["Pt", "2c", "1/3", "2/3", 0], ["P", "1b", 0, 0, 0.5]], "relaxed_in": "r²SCAN", "starting_structure": "a calculated one from the Alexandria database"}, "values": {"mean_charges_e": {"Zr": 1.18, "Pt": -2.38, "P": -2.29}, "charges_of_unlike_sites_e": {"Zr1": 1.04, "Zr2": 1.31}, "mean_basin_volumes_Å3": {"Zr": 16.4, "Pt": 28.2, "P": 23.4}}, "ground_state": {"method": "r²SCAN", "program": "our DFT code", "energy_above_hull_meV_per_atom": 74, "magnetic_order": "none"}, "run_times": {"this_property": ["Our DFT code, r²SCAN single point with Bader charges (9 atoms, 637 k-points): 33 s on 4 vCPUs (AMD EPYC)."]}}